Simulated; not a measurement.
{"material": "amorphous SiO₂/largely crystalline HfO₂ with an oxide layer of 75% P and 25% Zr", "family": "dipole layers between amorphous silica and largely crystalline hafnia", "design": {"dopant": "Zr", "codopant": "P", "share": 75}, "added_cations_1e14_per_cm2": {"P": 5.44, "Zr": 1.81}, "method": "Learned potentials made this structure. NEP89 quenched the two films, and PET-MAD relaxed them, and then, with every mass set to 25 u, melted the middle of the stack at 5000 K, held it at 3200 K for 4.5 ps, cooled it to 1400 K in 9 ps and then to 100 K, and relaxed it. r²SCAN at 500 eV (PAW, Γ point, dipole correction) then relaxed it for up to 12 steps, towards 0.12 eV/Å. Atoms tagged 0 stayed where the potentials put them, and those tagged 2 moved as one body. The undoped stacks' and crystalline oxides' values were calculated beforehand in the DFT code, with the same PAW files. A threshold shift is the vacuum step of a blank, which is the same stack with a layer of HfO₂, less this stack's. In trials with P alone, no chain of bonds joined the silica to the hafnia in 3 of 16 cells. The shift of such a cell is that of two separate faces with the oxide between them, and not of a bonded gate stack.", "check_against_measurements": "This method missed its check: for six elements, differences between mean shifts were 0.32 V off, where 0.25 was allowed and predicting no change gives 0.44. That supports a large change's direction, and not its size. The other quantities are unchecked. No measured shift was compared for P. No measured shift was compared for Zr.", "limits": "There is no silicon channel, gate metal or fixed charge, and the layer was put at the interface by hand. The potentials have no explicit long-range electrostatics. PET-MAD's energies favour large dipoles more than r²SCAN's do, so it probably exaggerates differences between layers. The slab's free faces can set its gap. The melt's height is fixed by an assumed volume for each oxide, which the added thickness mostly repeats.", "note": "This is one small glass. Its step scatters from glass to glass by 0.6 to 1.2 V, depending on the layer, so only the mean of many is a prediction. A state's shares are as the DFT code divides it among the atoms, and another division would give other shares.", "zero_of_the_shifts": "The blank only adds HfO₂ to HfO₂, which should shift nothing, yet its vacuum step lies 0.26 ± 0.05 V from that of the stack with no layer, for an unknown cause. So the zero of these shifts is unsure by about that much, and those from the blank were mostly more negative than the measured ones.", "threshold_shift_of_all_cells_V": {"mean": -0.471, "standard_error": 0.108, "cells": 128, "mean_from_the_stack_with_no_layer": -0.206}, "r2SCAN": {"vacuum_step_hafnia_less_silica_eV": -1.676, "slab_gap_eV": 4.461, "highest_filled_state_shares": {"O": 0.95, "Si": 0.0, "Hf": 0.04, "P": 0.0, "Zr": 0.0}, "lowest_empty_state_shares": {"O": 0.39, "Si": 0.0, "Hf": 0.61, "P": 0.0, "Zr": 0.0}, "threshold_shift_V": -0.23, "largest_force_left_eV_per_angstrom": 0.285, "dopants": {"P": {"effective_coordination_number": 3.77, "oxygen_bond_angstrom": 1.526, "share_of_its_oxygens_on_Si": 0.09, "share_of_its_oxygens_on_Hf": 0.5}, "Zr": {"effective_coordination_number": 4.82, "oxygen_bond_angstrom": 2.038, "share_of_its_oxygens_on_Si": 0.27, "share_of_its_oxygens_on_Hf": 0.09}}, "Si_O_Si_bridges": 45, "oxygens_on_one_Si": 6, "O_O_bonds": 0}, "structure_from_the_learned_potentials": {"cell_angstrom": [10.5, 10.5, 30.0], "elements": "O O O O O Si O Si O O O O Si O Si O Si O Si O O O O Si O Si Si Si O Si O O O Si O Si Si O Si Si O O Si O O Si O Si O O O O O O O Si Si O O O O Si O O O O O O Si O O Si O Hf O O O O Hf Hf O O Hf O O Hf O O Hf O Hf O O O O O Hf O Hf O O O O O O O Hf O O O Hf Hf Hf O O Hf O Hf Hf O O O Hf Hf Hf O O O O O O Hf Hf Hf O O Hf O O O O O O Hf O P O P O O O P O O Zr O O O O O P P O O O O O Zr P O O", "tags": "000101110101011001100000000101101110000000101101110011000101111110111101122221211211221121212222121122221221211221121212221111222112111211111212111111111111111111111111111", "positions_angstrom": [[1.98, 3.914, 7.872], [7.871, 2.614, 7.99], [5.545, 5.747, 6.494], [5.254, 8.357, 10.442], [4.013, 0.08, 5.914], [3.874, 0.574, 13.405], [3.891, 5.587, 10.147], [1.085, 4.705, 11.663], [9.98, 6.447, 5.113], [0.782, 3.169, 12.007], [4.756, 4.007, 8.262], [6.176, 0.975, 10.924], [0.583, 4.335, 8.602], [7.333, 9.628, 9.537], [3.959, 8.878, 11.279], [0.914, 9.46, 8.852], [7.845, 2.907, 6.375], [2.546, 1.24, 12.766], [2.001, 0.044, 9.438], [8.814, 4.104, 5.854], [8.344, 1.584, 5.54], [6.611, 7.559, 8.171], [1.002, 4.284, 5.459], [5.262, 9.753, 6.53], [1.362, 9.98, 6.338], [8.335, 0.04, 6.062], [10.143, 5.045, 5.953], [1.186, 1.583, 11.968], [5.351, 8.254, 5.907], [6.391, 6.016, 13.382], [0.041, 0.76, 12.71], [2.798, 0.661, 8.166], [0.202, 5.845, 12.525], [7.602, 0.207, 10.714], [4.979, 1.752, 13.15], [9.176, 7.733, 5.751], [5.084, 4.227, 6.692], [10.095, 8.07, 7.048], [2.203, 3.553, 6.284], [0.196, 9.522, 7.403], [6.27, 3.27, 6.124], [4.989, 9.603, 8.117], [5.614, 2.238, 11.754], [9.394, 0.018, 7.317], [8.664, 1.303, 10.154], [4.877, 4.361, 9.799], [2.123, 1.965, 5.979], [3.662, 6.062, 11.68], [8.125, 10.035, 12.068], [6.359, 4.92, 10.105], [6.756, 10.362, 6.402], [8.835, 9.25, 5.133], [3.11, 7.57, 11.728], [4.6, 3.071, 10.769], [10.26, 2.956, 8.775], [2.582, 0.539, 6.567], [6.294, 7.138, 6.624], [3.046, 9.75, 10.325], [7.734, 7.048, 5.943], [5.007, 6.002, 12.553], [8.642, 3.93, 10.382], [7.404, 4.481, 11.247], [7.601, 5.689, 12.319], [2.563, 5.022, 12.228], [1.344, 1.167, 10.398], [10.331, 5.324, 7.555], [6.826, 3.246, 12.129], [0.867, 4.993, 10.076], [8.797, 2.669, 9.33], [6.25, 4.958, 14.555], [3.7, 4.014, 5.876], [6.035, 8.782, 9.085], [8.772, 2.511, 21.074], [1.788, 7.259, 23.36], [5.285, 0.576, 24.887], [0.037, 0.89, 23.061], [5.284, 3.383, 24.825], [1.734, 7.398, 21.128], [8.788, 2.009, 23.355], [3.563, 3.149, 20.795], [0.626, 2.232, 18.989], [1.785, 0.576, 24.883], [5.513, 6.152, 19.57], [9.093, 5.492, 17.844], [5.289, 8.636, 24.834], [5.288, 7.26, 23.364], [8.708, 9.944, 20.594], [6.179, 2.338, 18.889], [3.538, 9.925, 24.459], [3.239, 9.519, 18.633], [0.039, 9.927, 24.457], [0.28, 8.579, 16.396], [3.537, 0.891, 23.067], [8.788, 5.824, 24.885], [5.283, 5.823, 24.887], [7.041, 8.668, 22.882], [0.165, 3.2, 20.606], [0.037, 6.143, 23.065], [6.863, 3.142, 20.696], [5.679, 5.54, 17.673], [1.786, 5.823, 24.881], [3.537, 6.143, 23.065], [1.784, 3.383, 24.82], [7.037, 6.144, 23.072], [3.795, 0.15, 14.941], [3.531, 3.413, 22.87], [0.035, 4.672, 24.45], [3.679, 1.768, 19.149], [0.037, 8.663, 22.879], [10.404, 5.152, 20.273], [1.64, 6.246, 19.492], [3.533, 4.673, 24.451], [5.286, 2.009, 23.358], [1.814, 2.16, 21.284], [5.29, 7.423, 21.238], [7.039, 9.926, 24.463], [5.275, 2.088, 21.336], [1.786, 2.008, 23.351], [6.986, 8.923, 20.795], [1.79, 8.634, 24.829], [8.786, 3.385, 24.824], [0.032, 3.414, 22.867], [1.778, 0.617, 18.941], [3.907, 9.609, 16.616], [10.357, 8.898, 20.718], [1.63, 9.959, 20.574], [7.035, 3.417, 22.872], [7.037, 0.894, 23.074], [8.789, 8.635, 24.837], [1.378, 6.149, 17.008], [5.012, 4.488, 20.526], [7.035, 4.674, 24.456], [8.788, 6.215, 19.644], [3.609, 8.749, 20.512], [8.868, 7.463, 21.298], [8.792, 0.577, 24.884], [9.734, 6.855, 16.688], [2.279, 4.446, 19.965], [5.283, 9.839, 20.489], [7.105, 7.521, 19.326], [9.245, 3.609, 15.066], [3.546, 8.667, 22.878], [7.818, 7.422, 16.345], [8.788, 7.262, 23.365], [8.07, 1.483, 14.228], [0.375, 10.072, 16.727], [4.447, 2.819, 17.101], [6.948, 8.262, 15.405], [3.592, 6.964, 19.313], [10.113, 0.329, 15.669], [10.496, 10.243, 18.224], [8.115, 2.695, 15.1], [1.872, 0.086, 16.803], [7.342, 4.974, 20.123], [9.234, 10.229, 13.699], [10.43, 7.547, 19.088], [1.684, 6.582, 14.456], [4.337, 9.746, 12.575], [5.165, 0.474, 17.532], [9.782, 6.217, 14.799], [0.237, 6.788, 13.761], [4.937, 1.825, 18.158], [3.044, 7.812, 16.131], [5.645, 8.613, 16.105], [6.625, 7.47, 14.081], [3.439, 5.347, 15.75], [6.936, 2.898, 16.004], [5.31, 4.422, 16.206], [2.42, 6.461, 15.89], [7.753, 9.443, 14.945], [10.434, 8.227, 13.441]]}, "structure_after_r2SCAN": {"cell_angstrom": [10.5, 10.5, 30.0], "elements": "O O O O O Si O Si O O O O Si O Si O Si O Si O O O O Si O Si Si Si O Si O O O Si O Si Si O Si Si O O Si O O Si O Si O O O O O O O Si Si O O O O Si O O O O O O Si O O Si O Hf O O O O Hf Hf O O Hf O O Hf O O Hf O Hf O O O O O Hf O Hf O O O O O O O Hf O O O Hf Hf Hf O O Hf O Hf Hf O O O Hf Hf Hf O O O O O O Hf Hf Hf O O Hf O O O O O O Hf O P O P O O O P O O Zr O O O O O P P O O O O O Zr P O O", "tags": "000101110101011001100000000101101110000000101101110011000101111110111101122221211211221121212222121122221221211221121212221111222112111211111212111111111111111111111111111", "positions_angstrom": [[1.98, 3.914, 7.872], [7.871, 2.614, 7.99], [5.545, 5.747, 6.494], [5.258, 8.33, 10.427], [4.013, 0.08, 5.914], [3.81, 0.506, 13.382], [3.843, 5.546, 10.147], [1.046, 4.641, 11.639], [9.98, 6.447, 5.113], [0.734, 3.111, 12.013], [4.756, 4.007, 8.262], [6.157, 0.975, 10.933], [0.583, 4.335, 8.602], [7.308, 9.663, 9.469], [3.959, 8.85, 11.251], [0.914, 9.46, 8.852], [7.845, 2.907, 6.375], [2.496, 1.186, 12.741], [2.0, 0.034, 9.433], [8.814, 4.104, 5.854], [8.344, 1.584, 5.54], [6.611, 7.559, 8.171], [1.002, 4.284, 5.459], [5.262, 9.753, 6.53], [1.362, 9.98, 6.338], [8.335, 0.04, 6.062], [10.143, 5.045, 5.953], [1.126, 1.517, 11.962], [5.351, 8.254, 5.907], [6.366, 6.016, 13.329], [0.004, 0.644, 12.694], [2.798, 0.661, 8.166], [0.064, 5.767, 12.381], [7.572, 0.208, 10.667], [4.907, 1.72, 13.17], [9.176, 7.733, 5.751], [5.084, 4.227, 6.692], [10.095, 8.07, 7.048], [2.203, 3.553, 6.284], [0.196, 9.522, 7.403], [6.27, 3.27, 6.124], [4.989, 9.603, 8.117], [5.566, 2.215, 11.774], [9.394, 0.018, 7.317], [8.656, 1.298, 10.149], [4.844, 4.33, 9.804], [2.123, 1.965, 5.979], [3.61, 6.028, 11.673], [8.078, 9.948, 11.975], [6.328, 4.881, 10.101], [6.756, 10.362, 6.402], [8.835, 9.25, 5.133], [3.101, 7.551, 11.714], [4.557, 3.043, 10.778], [10.26, 2.956, 8.775], [2.582, 0.539, 6.567], [6.294, 7.138, 6.624], [3.047, 9.729, 10.307], [7.734, 7.048, 5.943], [4.96, 5.933, 12.536], [8.622, 3.899, 10.396], [7.37, 4.445, 11.24], [7.577, 5.664, 12.286], [2.498, 5.008, 12.243], [1.315, 1.14, 10.388], [10.331, 5.324, 7.555], [6.76, 3.244, 12.15], [0.882, 4.964, 10.064], [8.796, 2.663, 9.324], [6.231, 5.034, 14.568], [3.7, 4.014, 5.876], [6.028, 8.778, 9.071], [8.397, 1.962, 20.781], [1.397, 6.622, 23.066], [4.895, -0.061, 24.594], [-0.353, 0.252, 22.768], [4.894, 2.746, 24.532], [1.272, 6.785, 20.853], [8.398, 1.372, 23.062], [3.214, 2.64, 20.533], [0.214, 1.725, 18.707], [1.395, -0.061, 24.589], [5.1, 5.628, 19.313], [8.486, 5.233, 17.411], [4.898, 7.999, 24.54], [4.898, 6.623, 23.071], [8.339, 9.379, 20.36], [5.828, 2.047, 18.581], [3.148, 9.287, 24.166], [2.956, 9.134, 18.491], [-0.351, 9.289, 24.164], [0.205, 8.247, 16.186], [3.146, 0.253, 22.774], [8.397, 5.186, 24.592], [4.892, 5.185, 24.594], [6.651, 8.031, 22.589], [-0.199, 2.678, 20.304], [-0.353, 5.505, 22.772], [6.507, 2.618, 20.432], [5.224, 5.065, 17.417], [1.395, 5.185, 24.587], [3.146, 5.506, 22.772], [1.393, 2.746, 24.527], [6.646, 5.507, 22.779], [3.604, -0.026, 14.872], [3.14, 2.775, 22.577], [-0.356, 4.035, 24.156], [3.33, 1.463, 18.775], [-0.354, 8.026, 22.586], [9.943, 4.568, 19.785], [1.239, 5.682, 19.211], [3.143, 4.036, 24.158], [4.896, 1.371, 23.065], [1.475, 1.48, 20.907], [4.902, 6.849, 20.979], [6.648, 9.289, 24.17], [4.903, 1.533, 21.034], [1.396, 1.371, 23.058], [6.61, 8.365, 20.535], [1.4, 7.997, 24.535], [8.395, 2.747, 24.53], [-0.358, 2.777, 22.573], [1.501, 0.196, 18.93], [3.64, 9.294, 16.462], [9.991, 8.326, 20.426], [1.3, 9.341, 20.434], [6.645, 2.78, 22.579], [6.647, 0.256, 22.78], [8.398, 7.998, 24.544], [1.115, 5.75, 16.796], [4.611, 3.991, 20.323], [6.645, 4.036, 24.163], [8.332, 5.691, 19.291], [3.228, 8.198, 20.295], [8.489, 6.882, 20.989], [8.402, -0.06, 24.591], [9.465, 6.612, 16.538], [1.806, 3.915, 19.877], [4.9, 9.288, 20.355], [6.662, 7.007, 19.043], [9.259, 3.346, 15.373], [3.155, 8.029, 22.584], [7.778, 7.62, 16.147], [8.398, 6.625, 23.072], [8.147, 1.498, 14.004], [0.192, 9.703, 16.633], [4.2, 2.412, 16.69], [6.78, 8.337, 15.222], [3.173, 6.437, 19.074], [9.85, 0.006, 15.674], [10.311, 9.705, 18.147], [8.085, 2.548, 15.059], [1.642, -0.2, 16.709], [6.931, 4.457, 19.853], [9.126, 10.118, 13.624], [10.042, 7.015, 18.749], [1.439, 6.5, 14.338], [4.348, 9.726, 12.535], [4.916, 0.097, 17.37], [9.534, 6.023, 14.616], [0.002, 6.665, 13.639], [4.623, 1.498, 17.826], [2.897, 7.415, 16.098], [5.421, 8.401, 15.895], [6.644, 7.515, 13.884], [3.137, 4.999, 15.418], [6.765, 2.713, 15.739], [5.038, 4.097, 15.834], [2.181, 6.139, 15.72], [7.364, 9.64, 14.774], [10.172, 8.101, 13.341]]}, "run_times": ["melt and quench of 2 cells with the learned potential PET-MAD, 64 runs (171 atoms): 2,041 to 5,690 s each on 4 vCPUs (AMD EPYC, Intel Xeon).", "r²SCAN relaxation, 128 runs (171 atoms): 149 to 889 s each on 16 vCPUs (AMD EPYC, Intel Xeon).", "HSE06 single point, 4 runs (171 atoms): 454 to 640 s each on 16 vCPUs (AMD EPYC, Intel Xeon)."]}